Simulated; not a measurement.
{"formula": "MnTiF6", "space_group": "Fm-3m", "property": "lattice thermal conductivity", "of": {"temperature_K": 300}, "method": {"name": "harmonic phonons by finite displacements in r²SCAN+U", "program": "Our DFT code for the forces and phonopy 4.13 for the interpolation, with our own scripts for the force constants and sums", "known_error": "In our tests of r²SCAN, 11 of 136 crystals with a measured structure had an imaginary mode, and in 7 crystals whose lowest mode was at 20i to 73i cm⁻¹, VASP's lay within 9 cm⁻¹ of it."}, "notes": ["Its magnetic state has less symmetry than its space group, as has any distortion that comes with it, which can split modes, and where it makes two kinds of one named point, the softer is listed.", "The remaining notes are on the crystal's structure and ground state.", "In our tests on five chlorides and bromides, the gap in r²SCAN with a U was up to 1.5 eV too narrow. We have tested no fluoride, whose gap may be several eV too narrow.", "r²SCAN+U can choose the wrong magnetic order, or give one to a crystal that really has none."], "caution": "Some of these results are doubtful; see the notes after them.", "values": {"conductivity_W_per_m_K": null}, "structure": {"cell": {"a": 7.951}, "sites": [["Mn", "4a", 0, 0, 0], ["Ti", "4b", 0.5, 0.5, 0.5], ["F", "24e", 0.2643, 0, 0]], "relaxed_in": "r²SCAN+U (U = 1.7 eV on Mn and 1.4 eV on Ti)", "starting_structure": "a calculated one from the Alexandria database"}, "ground_state": {"method": "r²SCAN+U", "program": "our DFT code", "energy_above_hull_meV_per_atom": 5, "magnetic_order": "antiferromagnetic"}, "notes_on_the_results": {"notes": ["No conductivity was calculated, since the Boltzmann equation needs every phonon to be real.", "There are imaginary modes at 2 of the 4 wavevectors that were calculated. The lowest calculated mode is 34i cm⁻¹ at Γ. It has 100% of its kinetic energy on F. F moves furthest. So the crystal would distort at 0 K, unless zero-point motion prevents it. Heat can make such a structure stable, which harmonic phonons can't show.", "The remaining notes are on the crystal's structure and ground state.", "The crystal lies 5 meV per atom above another structure of this formula, one from our own calculations in space group R-3."]}, "run_times": {"this_property": ["Our DFT code, r²SCAN+U single point (16 atoms, 64 k-points, spin-polarised): 20 s on 4 vCPUs (AMD EPYC).", "Our DFT code, r²SCAN+U single point, 27 runs (spin-polarised): from 16 s (16 atoms, 64 k-points) to 38 s (32 atoms, 32 k-points) on 16 vCPUs (AMD EPYC), summing to 12 min.", "Our DFT code, PBEsol+U single point, 2 runs (16 atoms, spin-polarised): 9 s (32 k-points) and 26 s (196 k-points) on 4 vCPUs (AMD EPYC).", "Our DFT code, PBEsol+U relaxation (16 atoms, 32 k-points, spin-polarised, 5 steps): 19 s on 4 vCPUs (AMD EPYC).", "Our DFT code, PBEsol+U single point with band energies, 2 runs (16 atoms, 196 k-points, spin-polarised): 10 s (bands at 31 k-points) and 11 s (bands at 47 k-points) on 16 vCPUs (AMD EPYC).", "Our DFT code, PBEsol+U DFPT permittivity and Born charges with their ground state (16 atoms, 32 k-points, spin-polarised): 32 s on 16 vCPUs (AMD EPYC).", "phonopy, phonon spectrum and thermal properties from given force constants (8 atoms): 3 s on 4 vCPUs (AMD EPYC).", "phonopy, phonon density of states from given force constants (8 atoms): 2 s on 4 vCPUs (AMD EPYC).", "Together these used 3.5 vCPU-hours."]}}